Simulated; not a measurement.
{"formula": "BaNiO2", "space_group": "Cmcm", "property": "point defect", "of": {"defect": "La on Ba's site"}, "method": {"name": "HSE06 supercell at one k-point, with the atoms held where r²SCAN left them after a search in PBEsol, and corrected for its size", "program": "VASP 6.6.1, with our DFT code for the band gap and the permittivities, and pydefect 0.10.1 for the correction", "known_error": "Twenty donors' levels were 0.13 eV from measured ones on average, but the eight deeper than 0.1 eV were 0.3 off and the worst 1.2."}, "notes": ["Charges from +1 to −1 were calculated, in a supercell of 48 atoms whose images lie 9.5 Å apart. There, at one mean-value k-point, away from Γ, VASP relaxed eight defect structures with PBEsol, and then, with r²SCAN, the best at each charge that the defect held. A relaxation stops, often at its first step in the second functional, once it is predicted to gain under 4 meV more in the first or 8 meV in the second, and that gain is counted. One that runs out of steps may have up to 50 meV left. The size correction (after Kumagai and Oba) uses a static permittivity of 11 to 74 by axis.", "Only the nearest neighbours are listed, so longer bonds may be left out. The host's Ni may turn high-spin beside a defect, which wasn't sought, so lower states may have been missed.", "In such a compound of Ni, HSE06's gap may be too wide as well as too narrow, and the levels' depths err with it."], "caution": "Some of these results are doubtful; see the notes after them.", "values": {"host_band_gap_eV": 2.68, "stable_charges": [1, 0], "transition_levels": [{"charges": "+1/0", "above_valence_band_eV": 1.83, "below_conduction_band_eV": 0.85}]}, "structure": {"cell": {"a": 5.707, "b": 9.254, "c": 4.75}, "sites": [["Ba", "4c", 0, 0.3449, 0.25], ["Ni", "4a", 0, 0, 0], ["O", "8g", 0.2192, 0.0795, 0.25]], "relaxed_in": "r²SCAN", "starting_structure": "a calculated one from the Materials Project"}, "ground_state": {"method": "r²SCAN", "program": "our DFT code", "energy_above_hull_meV_per_atom": 0, "magnetic_order": "none"}, "notes_on_the_results": {"notes": ["VASP then ran HSE06 on two of the defect's structures and on the perfect cell, with the atoms held. Those are the states that were stable in r²SCAN or might become so, and the hybrid hasn't tested any other charge. The valence-band top is the perfect cell's highest level, moved by r²SCAN's step from its k-point to the true top, and the gap of 2.7 eV is HSE06's by our DFT code.", "As the Fermi level rises through the gap, the defect's charge goes from +1 to 0. (+1/0) lies 1.83 eV above the valence-band top and 0.85 eV below the conduction-band bottom. No negative state was found to be stable in the gap.", "Counting from the valence-band top, the study from r²SCAN's energies, in the same gap, has (+1/0) not settled.", "At a charge of +1, it has 6 O at 2.50 to 2.58 Å, where Ba had 8 O at 2.70 to 2.95 Å (of which 2 O are now 3.27 Å away), and lies 0.4 Å off the site. At a charge of 0, with one unpaired electron and 79% of the atoms' spin on one Ni, it has 6 O at 2.42 to 2.62 Å, where Ba had 8 O at 2.70 to 2.95 Å (of which 2 O are now 3.20 to 3.23 Å away), and lies 0.3 Å off the site.", "At a charge of 0, HSE06 leaves a force of 0.9 eV/Å, net of any in the perfect cell, on an atom, so that state might gain up to some tenths of an eV by relaxing.", "Where La has a partly filled d or f shell, its levels are less sure, since its structures and spins are r²SCAN's, and a hybrid too can misplace such a shell. Not every starting structure settled in the search for a distortion that traps an electron at a charge of +1, so a lower state at a charge of 0 may have been missed. At a charge of −1 the extra electrons spread widely from each of the search's usual starting structures that settled in PBEsol, whose conduction band lies too low. So four distorted starting structures were relaxed again at a k-point where that band lies 0.15 eV higher. None gave a settled structure with those electrons localised in the gap. A DX centre isn't ruled out.", "The remaining notes are on the crystal's structure and ground state.", "At its size, the gap in r²SCAN is typically 20 to 40% too narrow, by our tests, and can be under half the real one."]}, "run_times": {"this_property": ["Our DFT code, r²SCAN single point (8 atoms, 72 k-points): 6 s on 4 vCPUs (AMD EPYC).", "Our DFT code, HSE06 single point with band energies (8 atoms, 126 k-points, bands at 5 k-points): 72 s on 16 vCPUs (AMD EPYC).", "Our DFT code, r²SCAN single point with band energies (8 atoms, 180 k-points, bands at 4 k-points): 7 s on 4 vCPUs (AMD EPYC).", "Our DFT code, r²SCAN DFPT Γ-point phonons, permittivity and Born charges with their ground state (8 atoms, 216 k-points, further k-points of its own for the field's response): 41 s on 16 vCPUs (AMD EPYC).", "Our DFT code, r²SCAN DFPT Γ-point phonons with their ground state (8 atoms, 756 k-points): 35 s on 16 vCPUs (AMD EPYC).", "pydefect, finite-size charge corrections, 15 runs: 2 to 4 s each on 4 vCPUs, summing to 35 s.", "Its runs, timed or not, include those on the perfect crystal, and the semilocal search for the defect's structures."]}}